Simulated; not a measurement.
{"formula": "CrMnPtZn", "space_group": "F-43m", "property": "optical response and colour of a metal", "method": {"name": "r²SCAN", "program": "dft", "known_error": "In our tests on 21 metals, its reflectance near 633 nm missed the measured one by 4 percentage points in the median, but by 19 to 28 in copper, TiN and AuAl₂, and in an earlier test by 38 in VN."}, "notes": ["The spectrum is that of independent particles, without local fields or spin–orbit coupling. The free electrons' damping isn't calculated, but taken as 0.1 eV. The transitions between bands are smeared by 0.1 eV, and their lifetimes, which would smooth peaks and dips, are left out.", "A reflectance is a flat surface's at normal incidence, and the colour is that of its mirror reflection in daylight. They and ε are means over polarisations. The film is free-standing and has that mean ε, and the sunlight is AM1.5G. The sphere is far smaller than the wavelength, and a value for a range is a mean over photon energy. The dip is the lowest clear local minimum from 390 to 750 nm, and its place is only rough.", "These are the figures of the magnetic order that is given, and can change much with that order. The plasma energy and colour can be far off if the moments are false.", "The lowest plasmon is taken as the first energy at which ε₁ rises through zero with an ε₂ under 2, or under 5 if that zero is sharp. The strongest peak of energy loss can lie far higher. Over 8 eV ε₁ often grazes zero, so the plasmon can be many eV wide, and another zero could have counted. Its energy hasn't been tested against measurement.", "The remaining notes are on the crystal's structure and ground state.", "r²SCAN puts the magnetic metals Cr, Fe and Co too low in energy beside many of their compounds, so one that has been made can seem unstable, most of all where that element is among its competing phases.", "r²SCAN can give a metal moments that are too large, or that the real one lacks, and can choose the wrong order."], "structure": {"cell": {"a": 6.106}, "sites": [["Cr", "4a", 0, 0, 0], ["Mn", "4c", 0.25, 0.25, 0.25], ["Pt", "4b", 0.5, 0.5, 0.5], ["Zn", "4d", 0.75, 0.75, 0.75]], "relaxed_in": "r²SCAN", "starting_structure": "a calculated one from the Alexandria database"}, "values": {"unscreened_plasma_energy_of_free_electrons_eV": 5.09, "lowest_plasmon_eV": 14.31, "interband_onset_eV": null, "reflectance_percent": {"450 nm": 46, "550 nm": 46, "633 nm": 46, "650 nm": 46}, "permittivity_at_633_nm": {"ε1": 3.9, "ε2": 16}, "dip_in_reflectance": {"wavelength_nm": 410, "reflectance_percent": 39}, "interband_ε2": {"0.5 eV": 38, "0.75 eV": 22, "1 eV": 20, "1.25 eV": 16, "1.5 eV": 15, "2 eV": 15, "3 eV": 11, "5 eV": 5.8}, "colour_CIELAB": {"L*": 73, "a*": 1, "b*": 0, "C*": 1}, "sunlight_absorbed_by_an_opaque_piece_percent": 46, "daylight_through_a_10_nm_film_percent": 29, "absorption_of_a_small_sphere_in_water_um2_per_um3": {"400 to 700 nm": 15, "700 to 1350 nm": 8.1}, "mean_interband_ε2_from_800_to_2500_nm": 20}, "ground_state": {"method": "r²SCAN", "program": "dft", "energy_above_hull_meV_per_atom": 34, "magnetic_order": "ferrimagnetic"}, "notes_on_the_results": {"notes": ["The mean ε₁ first rises through zero at 1.57 eV, but with an ε₂ of 15 that is too damped to count as a plasmon. The lowest zero that is sharp, or has little loss, is the plasmon at 14.31 eV.", "Up to 8 eV, the mean ε₂ of the transitions between bands has local peaks of 17 at 3.9 eV and 6.3 at 6.2 eV. It is already over 1 at 0.3 eV, the lowest energy that is looked at, so no onset is given. A clear window, in which it stays under 1 just above the plasmon, is looked for only where the plasmon lies under 5 eV.", "Between 0.5 and 5 eV, a small sphere of it in water absorbs with its most prominent peak at 2.88 eV, where its cross-section for each volume is 22 μm² per μm³ and ε is 2.0 + 12i. By 5 eV that cross-section has risen further, to 92. The sphere's plasmon needs ε₁ near −3.5 and a small ε₂."]}, "run_times": {"this_property": ["r²SCAN single point with independent-particle optics (4 atoms, 16×16×16 k-mesh, 65 bands, k·p interpolation between the k-points, spin-polarised): 1.9 min on 4 vCPUs (Intel Xeon)."]}}